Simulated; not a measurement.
{"formula": "CaAu2Ga5", "space_group": "Immm", "property": "orbital make-up of the electronic states", "method": {"name": "r²SCAN, with Löwdin's projections of the states", "program": "our DFT code", "known_error": "In our tests on 61 crystals, our DFT code and VASP agreed within 0.05 eV on a centre and 1 point on a share nine times in ten, but another choice of orbitals often changes a share by 10 to 60% of itself, and typically moves a centre by 0.1 eV, or by 0.3 for an early metal's d and 0.7 for a metal's p."}, "notes": ["Our DFT code projects the states on free atoms' orbitals, made orthogonal by Löwdin's method, and our own script averages over energy, so counts and shares are approximate.", "A shell's centre is the mean energy of the middle 80% of its filled states, over all its element's atoms, and its marks are the means around their 10% and 90% points. Its count includes its share of the bonds, so a formally empty shell has one too.", "Energies are from the Fermi level, and states are counted down to −12 eV, or −17 for Ga 4s and Ga 4p. A shell may have gaps between its marks, so its centre is a mean and needn't be a level. Weight in a distant band can pull a mark far out, and the centre too.", "Densities of states are of both spins, and are converged to about 5%, except beside narrow peaks and in dips. Those at the Fermi level are averaged over about 0.1 eV, so beside a steep edge they take in its tail.", "The rest of the states lies in shells that aren't named, such as most elements' outer s, or in no orbital, as between the atoms. Most metals' empty p shells aren't projected on, so their neighbours' counts and shares take in part of that weight.", "The empty d shell of Ca is projected on for the shares, and not for the counts.", "The d shell of Ca is wide enough to take in part of the neighbours' states, so its weight at the Fermi level can be too high.", "These states are calculated without spin–orbit coupling, which would split Au 5d."], "values": {"filled_shells": {"Au 5d": {"electrons_per_atom": 9.5, "centre_eV": -5.64, "lower_mark_eV": -6.8, "upper_mark_eV": -4.0}, "Ga 4s": {"electrons_per_atom": 1.2, "centre_eV": -6.44, "lower_mark_eV": -10.5, "upper_mark_eV": -1.6}, "Ga 4p": {"electrons_per_atom": 2.2, "centre_eV": -4.07, "lower_mark_eV": -8.9, "upper_mark_eV": -0.8}}, "states_at_the_fermi_level_per_eV_per_atom": 0.33, "mean_states_per_eV_per_atom_in_ranges_from_the_fermi_level": {"−1.5 to 0 eV": 0.31, "−0.3 to 0 eV": 0.3, "0 to 0.3 eV": 0.34, "0 to 1.5 eV": 0.29}, "shares_at_the_fermi_level_percent": {"Ga 4p": 52, "Ga 4s": 23, "Au 5d": 8, "Ca 3d": 8, "the rest": 10}, "states_at_the_fermi_level_per_eV_per_atom_of_its_element": {"Ca 3d": 0.2, "Au 5d": 0.1, "Ga 4s": 0.12, "Ga 4p": 0.27}}, "structure": {"cell": {"a": 4.065, "b": 7.483, "c": 10.048}, "sites": [["Ca", "2a", 0, 0, 0], ["Au", "4j", 0.5, 0, 0.2404], ["Ga", "2d", 0.5, 0, 0.5], ["Ga", "8l", 0, 0.1891, 0.364]], "relaxed_in": "r²SCAN", "starting_structure": "a calculated one from the Alexandria database"}, "ground_state": {"method": "r²SCAN", "program": "our DFT code", "energy_above_hull_meV_per_atom": 80, "magnetic_order": "none"}, "notes_on_the_results": {"notes": ["Within 1.5 eV of the Fermi level the density of states, per eV and atom and averaged over about 0.1 eV, is highest (0.39) at −1.45 eV. Within 1.5 eV of the Fermi level it is lowest (0.24) at +0.50 eV."]}, "run_times": {"this_property": ["Our DFT code, r²SCAN single point with density of states, 2 runs (8 atoms, 10×10×10 k-mesh, 18×18×18 k-mesh for the density of states): 31 to 35 s each on 16 vCPUs (AMD EPYC).", "Of these, the runs added for the analysis of the shells (methods run: r²SCAN) used 9.3 vCPU-minutes.", "Of these, the runs added for the analysis of the Fermi level (methods run: r²SCAN) used 8.3 vCPU-minutes.", "A calculation may also rest on runs that weren't added for it."]}}